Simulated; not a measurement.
{"formula": "LuPt3", "space_group": "Pm-3m", "property": "electric field gradients and quadrupole couplings", "method": {"name": "r²SCAN", "program": "dft", "known_error": "These runs use's own PAW data, which differ from the ground state's."}, "notes": ["The gradients are for atoms at rest. Vzz is the tensor's principal value of largest size.", "Spin–orbit coupling is left out, which can move the gradients at and beside Lu and Pt. In our tests it moved some heavy elements' by next to nothing, and Bi's in Bi₂Se₃ by over half.", "We haven't compared a gradient at Pt with measurement, so the known error doesn't cover it."], "values": {"sites": {"Lu": {"Vzz_1e21_V_per_m2": 0.0}, "Pt": {"Vzz_1e21_V_per_m2": -7.91, "asymmetry": 0.0, "Vzz_axis": "along ⟨100⟩"}}}, "structure": {"cell": {"a": 4.052}, "sites": [["Lu", "1a", 0, 0, 0], ["Pt", "3c", 0, 0.5, 0.5]], "relaxed_in": "r²SCAN", "starting_structure": "a measured one from the Crystallography Open Database"}, "ground_state": {"method": "r²SCAN", "program": "dft", "energy_above_hull_meV_per_atom": 0, "magnetic_order": "none"}, "notes_on_the_results": {"notes": ["Among the atoms of Pt, Vzz lies along 3 different directions.", "By Löwdin's projections in the DFT code, Pt's d orbitals hold 8.98 electrons, and dxy + dx²−y² − (dxz + dyz)/2 − dz² is +0.07, with z along the axis of Vzz. These counts move charge from anions to cations, so they compare only between sites with like neighbours, and to about 0.03 electron. A positive imbalance makes Vzz more positive, but uneven p orbitals, which aren't counted, often outweigh it.", "The gradient at Pt is what is left of large parts that cancel."]}, "run_times": {"this_property": ["r²SCAN single point with electric field gradients (4 atoms, 16,384 k-points): 55 s on 4 vCPUs (Intel Xeon).", "r²SCAN single point with electric field gradients on a coarser k-mesh as a check (4 atoms, 5,488 k-points): 41 s on 4 vCPUs (Intel Xeon).", "r²SCAN single point (4 atoms, 3,456 k-points): 15 s on 4 vCPUs (AMD EPYC).", "Together these used 7.4 vCPU-minutes."]}}